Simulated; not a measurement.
{"formula": "AuSn4", "space_group": "Ccce", "property": "dilute substitutional solute", "of": {"solute": "Nb"}, "method": {"name": "r²SCAN supercell, relaxed in a fixed cell and corrected for its strain", "program": "dft", "known_error": "In pure non-magnetic metals, plain r²SCAN missed 22 measured heats of solution by 0.13 eV on average and up to 0.5, 32 changes of volume by 0.6 Å³ and up to 3.8, with transition metals' the worst, and 18 bindings with a vacancy by 0.07 eV and up to 0.2, and all three heats at saturation were 0.3 to 0.7 eV too high; no compound was checked."}, "notes": ["One atom of Nb took the place of one of Au or Sn in a supercell of 60 atoms that repeats every 11.9 Å, and the atoms were relaxed in the fixed cell. Each of two unlike sites was calculated.", "The values leave out spin–orbit coupling.", "The remaining notes are on the crystal's structure and ground state.", "r²SCAN puts grey tin, the reference for Sn, about 0.1 eV per atom too far below white tin, the metal (against the real difference in Mehl et al., arXiv:2010.07168). So a metal's formation energy can be about 0.1 eV too high for each Sn atom, as our fit to measured intermetallics also finds, with a wide scatter. That changes its energy above the hull only where elemental Sn is a competing phase."], "structure": {"origin_choice": 2, "cell": {"a": 6.577, "b": 11.854, "c": 6.538}, "sites": [["Au", "4a", 0, 0.25, 0.25], ["Sn", "16i", 0.1647, 0.1194, 0.5852]], "relaxed_in": "r²SCAN", "starting_structure": "a calculated one from the Materials Project"}, "values": {"replaces": "Au", "heat_of_solution_from_its_element_eV": 0.52, "chemical_potential_of_the_replaced_atom_for_that_heat_from_its_element_eV": -0.29, "heat_of_solution_at_saturation_eV": 0.86, "change_of_volume_Å3_per_solute_atom": -1.4, "solute_moment_μB": 0.3}, "ground_state": {"method": "r²SCAN", "program": "dft", "energy_above_hull_meV_per_atom": 85, "magnetic_order": "none"}, "notes_on_the_results": {"notes": ["Its heat of solution on Au is 0.52 eV, counted from bcc Nb (space group Im-3m). By these energies the host lies above a mixture of other phases, and so can't grow in equilibrium. The conditions that those would set stand in for its growth, with a chemical potential, counted from the element at 0 K, of −0.29 eV for Au. The heat would be 0.78 eV on Sn. At saturation the heat on Au is 0.86 eV, with chemical potentials, counted from the elements at 0 K, of −0.34 eV for Nb and −0.29 eV for Au, in equilibrium with elemental Sn, solid Au₂Sn₃ from our own calculations and solid NbSn₂ from the Materials Project. That heat depends on how stable solid Au₂Sn₃ really is, for which only a predicted structure was used. The higher the heat at saturation, the less dissolves. The host lies 85 meV per atom above its competing phases of other formulas, and is taken as level with them for the chemical potentials, which is a convention: setting them by the host and some of those phases could move a heat by many times that much.", "With the Nb on Au, relaxing moves the nearest atoms: 8 Sn by 0.03 Å inwards. The Nb stays on the site, and as nearest neighbours has 8 Sn at 2.86 Å. By the cell's stress and the host's bulk modulus, each atom of Nb would shrink the crystal by 1.4 Å³, or 5% of a mean atom's volume. The Nb has a moment of 0.26 μB. A real solute's may fluctuate or be screened, which this calculation can't show, and its size and heat depend on it. The cell has a net moment of 0.44 μB, along the solute's.", "On Sn the Nb would change the volume by −9.3 Å³, ends 0.56 Å off the site, has next to no moment, and has 2 Au at 2.88 to 2.92 Å and 7 Sn at 2.92 to 3.26 Å.", "No site between the atoms was calculated. Each cell was relaxed again after the Nb had been pushed 0.3 Å off its place, so that no symmetry could hold it. That gained no more than 0.02 eV. A lower form may still have been missed. Zero-point motion and the entropy of vibrations are left out."]}, "run_times": {"this_property": ["Choice of a supercell: 2 s on 16 vCPUs (AMD EPYC).", "r²SCAN single point, 8 runs: from 15 s (10 atoms, 750 k-points) to 8.7 min (60 atoms, 5×5×5 k-mesh, spin-polarised) on 16 vCPUs (AMD EPYC), summing to 30 min.", "r²SCAN relaxation in a fixed cell, 7 runs (60 atoms, 16 k-points): from 70 s (4 steps) to 6.7 min (spin-polarised, 7 steps) on 16 vCPUs (AMD EPYC), summing to 21 min.", "Together these used 14 vCPU-hours.", "Its runs, timed or not, include those on the perfect crystal, but not any shared ones behind its elements' energies and its competing phases."]}}